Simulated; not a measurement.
{"formula": "Tl2Sr(TeO3)2", "space_group": "C2/m", "property": "refractive index and optical absorption", "method": {"name": "r²SCAN+rVV10 by independent particles, moved to HSE06's gap, without excitons, local fields, phonons or spin–orbit coupling", "program": "dft", "known_error": "In our tests on 54 crystals with direct gaps over 1.2 eV, it missed the refractive index measured below the gap by 3% on average, while Abbe numbers were about a quarter too high, and absorption near the edge was often only half the measured."}, "notes": ["Local fields would lower the index and the absorption most for light polarised perpendicular to its layers. In our tests on four layered semiconductors, that index less the one within the layers was 0.2 to 0.6 too high, so a large birefringence may be half the real one, and a small one many times too small or of the wrong sign. If p, d or f levels of Tl and Te form a band edge, spin–orbit coupling mixes them, which can brighten a weak or forbidden transition, though not one that parity forbids, and can shrink the spread between polarisations.", "The onsets share the error of HSE06's gap. In our tests on 150 semiconductors to which it gave 1 to 4 eV, HSE06 missed the measured gap by 0.3 eV on average, and was up to about 1 eV too narrow in ionic ones.", "Coordinates of k are in the reciprocal axes of the conventional cell.", "The remaining notes are on the crystal's structure and ground state.", "The gap in r²SCAN+rVV10 is typically 20 to 30% too narrow, by our tests."], "caution": "Some of these results are doubtful; see the notes after them.", "structure": {"cell": {"a": 9.73, "b": 6.449, "c": 7.49, "beta": 111.69}, "sites": [["Tl", "4i", 0.216, 0, 0.6531], ["Sr", "2a", 0, 0, 0], ["Te", "4i", 0.4108, 0, 0.2487], ["O", "4i", 0.2619, 0, 0.0066], ["O", "8j", 0.035, 0.2822, 0.2417]], "relaxed_in": "r²SCAN+rVV10", "starting_structure": "a calculated one from the Alexandria database"}, "values": {"refractive_index_at_long_wavelengths": 2.1, "electronic_permittivity": 4.42, "refractive_index_at_589_nm": 2.2, "refractive_index_at_589_nm_by_polarisation": {"at 29° from c": 2.11, "along b": 2.23, "at 50° from a": 2.27}, "birefringence_at_long_wavelengths": 0.147, "birefringence_at_589_nm": 0.164, "abbe_number": null, "onset_of_direct_absorption_at_1_per_μm_eV": 2.94, "onset_above_band_gap_eV": 0.54, "onset_of_direct_absorption_at_10_per_μm_eV": 4.01, "direct_absorption_at_589_nm_per_μm": 0, "efficiency_of_an_ideal_solar_cell_0.5_μm_thick_by_direct_absorption_percent": 4.0}, "ground_state": {"method": "r²SCAN+rVV10", "program": "dft", "energy_above_hull_meV_per_atom": 76, "magnetic_order": "none"}, "notes_on_the_results": {"notes": ["Every transition is moved up by 0.56 eV, which makes the least direct gap 2.90 eV, as in HSE06. The band gap in HSE06 is 2.41 eV, and without phonons nothing is absorbed between the two.", "The transition across r²SCAN+rVV10's least direct gap, at a point near k = (1, 0, −0.13), is weak: its Kane energy 2|p|²/m is 0.38 eV, as a mean over polarisations. The first transition at that point whose mean Kane energy is 1 eV or more lies 1.20 eV higher.", "Some polarisation reaches 1 per μm at 2.90 eV, and at 3.74 eV all of them do, a spread of 0.84 eV. The first polarisation lies along b and the last at 19° from c, 90° apart.", "Up to 10 eV, the mean ε₂, smoothed by 0.1 eV, has peaks of 5.4 at 4.9 eV and 4.3 at 7.9 eV.", "The mean index rises by 0.0894 from 656 to 486 nm, for an Abbe number of 13.5, which doesn't count, since with phonons the crystal would absorb some of that light across its indirect gap.", "Sunlight (AM1.5G) offers 7.4 mA/cm² above the band gap of 2.41 eV, of which a film 500 nm thick on a mirror, with no reflection at its front, absorbs 2.1 by direct transitions. With only the radiative loss of a perfect absorber with that gap, a film's efficiency would be 4.0%. With so indirect a gap a real film also absorbs with a phonon's help, as silicon does, and could be far more efficient.", "Spin–orbit coupling, which is left out, narrows the least direct gap by 0.09 eV, and may move the onsets by as much.", "The remaining notes are on the crystal's structure and ground state.", "The crystal's relaxation moved far from the starting structure."]}, "run_times": {"this_property": ["HSE06 single point with band energies (11 atoms, 48 k-points, bands at 4 k-points): 22 s on 16 vCPUs (Intel Xeon).", "r²SCAN+rVV10 single point with independent-particle optics (11 atoms, 72 k-points, 36-point k-mesh for the optics, 100 bands, k·p interpolation between the k-points): 70 s on 4 vCPUs (Intel Xeon).", "r²SCAN+rVV10 single point with independent-particle optics (11 atoms, 72 k-points, 1 k-point for the optics, 24 empty bands): 29 s on 4 vCPUs (Intel Xeon).", "Together these used 12 vCPU-minutes."]}}